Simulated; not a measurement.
{"material": "amorphous B₇₅Si₂₅ at 2.494 g/cm³", "nominal_atomic_percent": {"B": 75.0, "Si": 25.0}, "how_its_cells_were_made": "Learned potentials (NEPs) cooled 6 melts of about 100 atoms (starting temperature 2200 to 2600 K) at 4.8 to 21 K/ps, at the stated density. Of several coolings of each, the amorphous one of lowest energy was annealed by the learned potential PET-MAD. The amorphous ones were 6 from NEP89. VASP, in r²SCAN+rVV10 without spin, then relaxed each glass's atoms at 0 K. Springs hindered gas molecules from forming while it was hot. The density is an input. So fast a quench leaves far more dangling bonds than a real film has, and the composition may really crystallise or unmix.", "cell": "Number 2 of 6. One cell's values scatter about the glass's.", "atoms_in_the_cell": {"B": 76, "Si": 25}, "structure": {"method": "A learned potential's quench, last relaxed in r²SCAN+rVV10 by our DFT code.", "cubic_cell_side_angstrom": 10.048, "positions_angstrom": {"B": [[9.81, 5.7, 6.98], [7.51, 0.2, 9.68], [8.19, 4.59, 3.37], [8.43, 7.76, 1.07], [5.12, 4.14, 2.52], [9.05, 7.07, 4.57], [8.34, 9.07, 8.51], [0.03, 3.03, 4.74], [0.17, 9.93, 4.82], [0.05, 8.22, 1.33], [3.64, 3.1, 9.6], [3.13, 0.65, 5.44], [0.13, 7.01, 5.88], [5.28, 2.66, 0.04], [4.09, 8.96, 7.53], [2.61, 9.61, 0.09], [6.68, 9.41, 4.88], [8.38, 0.69, 1.3], [5.81, 8.87, 6.57], [9.5, 7.9, 9.61], [8.31, 4.78, 6.4], [3.25, 9.9, 1.66], [0.06, 1.62, 0.66], [6.64, 3.77, 0.08], [0.95, 4.48, 4.53], [8.61, 3.11, 5.69], [9.73, 3.13, 9.66], [8.49, 2.99, 3.88], [3.51, 6.76, 9.79], [2.49, 4.25, 8.93], [4.19, 3.06, 1.43], [7.79, 5.89, 4.56], [5.19, 0.38, 7.36], [1.16, 5.63, 5.78], [4.0, 4.36, 8.0], [8.6, 0.74, 8.33], [1.0, 8.97, 0.2], [0.11, 4.04, 6.25], [5.39, 4.14, 9.0], [6.15, 0.79, 4.12], [6.09, 5.49, 10.03], [8.57, 1.73, 9.84], [3.46, 0.49, 7.15], [6.22, 6.99, 9.19], [4.14, 7.94, 6.09], [0.07, 1.5, 8.89], [4.86, 5.86, 8.92], [6.03, 3.03, 1.61], [5.38, 8.2, 4.96], [7.47, 4.1, 4.84], [2.47, 4.19, 0.72], [2.02, 5.79, 9.69], [8.45, 6.57, 6.2], [6.24, 0.71, 5.98], [9.32, 4.66, 0.17], [0.61, 6.32, 4.24], [9.25, 5.79, 3.38], [3.63, 8.52, 9.16], [3.77, 9.06, 4.68], [4.33, 9.65, 0.23], [8.74, 9.15, 2.11], [8.14, 3.4, 9.58], [3.18, 5.83, 8.39], [4.92, 7.85, 0.06], [4.52, 1.47, 6.06], [2.9, 9.15, 6.26], [2.66, 5.91, 1.28], [7.35, 9.15, 1.1], [9.85, 3.96, 3.27], [6.5, 4.84, 1.54], [1.15, 0.53, 9.83], [5.31, 9.42, 3.77], [3.51, 4.66, 2.19], [7.54, 8.12, 9.68], [0.11, 10.04, 1.47], [4.4, 0.88, 4.3]], "Si": [[3.02, 6.26, 6.48], [1.34, 0.25, 2.96], [5.63, 0.85, 9.3], [5.52, 4.27, 4.55], [5.45, 8.97, 1.81], [7.2, 3.79, 7.86], [2.65, 1.51, 8.67], [0.65, 3.53, 1.42], [1.3, 1.48, 4.96], [3.34, 1.76, 2.8], [0.22, 9.45, 8.3], [8.38, 5.79, 1.54], [4.06, 3.46, 6.1], [4.88, 6.29, 1.82], [5.85, 6.51, 4.09], [0.97, 8.77, 6.25], [7.68, 1.74, 6.84], [2.81, 8.53, 3.07], [7.29, 1.8, 2.73], [7.22, 7.76, 7.43], [1.34, 6.97, 2.44], [2.77, 3.88, 4.01], [8.59, 8.98, 4.12], [0.1, 6.06, 9.01], [1.02, 3.17, 7.91]]}}, "density": {"method": "It's an input.", "g_per_cm3": 2.49}, "pressure": {"method": "The static pressure at that density, in r²SCAN+rVV10 by our DFT code.", "known_error": "It was within 1.5 GPa of VASP's in 19 films. It depends on the quench, and isn't a prediction of a deposited film's stress.", "gpa": -0.4}, "thermal_conductivity": {"method": "Calculated by the harmonic theory of Allen and Feldman, in r²SCAN+rVV10 without spin, by our plane-wave PAW DFT code. That relaxed the cell's atoms again at its volume, to 0.003 eV/Å, and found its force constants by perturbation theory, at 500 eV and the k-point (¼, ¼, ¼). They were interpolated to 4×4×4 wavevectors. The long-ranged forces of the Born charges are left out in this cell, where the filled and empty levels at that k-point, which may be a defect's, lie within 0.5 eV, and the levels there are smeared by 0.05 eV. A mode's diffusivity sums its couplings to the others by the heat flux, and we gave that sum's delta function a Gaussian's standard deviation of 1.8 meV, which is four spacings of the lower half of the modes. The modes have Bose–Einstein statistics, and the structure is frozen at every temperature. Anharmonicity, the long free paths of sound waves, any electrons' heat and a film's interfaces are left out.", "known_error": "It failed its check, and can read far too low. For 17 films of silicon nitride, silicon and carbon at room temperature, it gave a median 0.7 of the measured value, and 0.4 to 1.0 for eight in ten. It told them apart no better than one constant does. Hydrogenated silicon came out at a third of the measured value, and a bulk diamond-like carbon at under a tenth. Three carbon films read 0.8 to 1.5 at room temperature, and 0.4 to 0.9 at 100 K.", "cautions": ["Some of these results are doubtful; see the notes after them."], "at_300_k_w_per_m_k": 1.02, "along_x_y_and_z_at_300_k_w_per_m_k": [0.992, 0.999, 1.06], "by_temperature_w_per_m_k": {"100 K": 0.426, "150 K": 0.662, "200 K": 0.827, "250 K": 0.938, "300 K": 1.02, "400 K": 1.11, "500 K": 1.16, "600 K": 1.19}, "notes_on_the_results": {"cautions": ["In this cell, halving or doubling the Gaussian changes the value at 100 K by 19%."]}}, "run_times": ["r²SCAN+rVV10 relaxation, perturbation theory and Allen–Feldman sums in our DFT code (101 atoms): 443 s on 16 vCPUs (AMD EPYC)."]}